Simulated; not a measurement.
{"formula": "Lu2Si2O7", "space_group": "C2/m", "property": "point defect", "of": {"defect": "interstitial H"}, "method": {"name": "DD-RSH-CAM supercell at one k-point, with the atoms relaxed from where r²SCAN left them after a search in PBEsol, and corrected for its size, with r²SCAN's changes of energy in a larger supercell of 132 atoms", "program": "VASP 6.6.1, with our DFT code for the band gap and the permittivities, and pydefect 0.10.1 for the correction", "known_error": "Hydrogen's levels were 0.13 eV from measured ones on average in eight semiconductors, though in wide gaps it came out deep where a shallow state is also seen; those tests had no larger supercell and no relaxation in the hybrid."}, "notes": ["Charges from +1 to −1 were calculated, in a supercell of 66 atoms whose images lie 9.5 Å apart. There, at one mean-value k-point, away from Γ, VASP relaxed 21 defect structures with PBEsol, and then, with r²SCAN, the best at each charge that the defect held. A relaxation stops, often at its first step in the second functional, once it is predicted to gain under 4 meV more in the first or 8 meV in the second, and that gain is counted. One that runs out of steps may have up to 50 meV left. The size correction (after Kumagai and Oba) uses a static permittivity of 7.8 to 9.3 by axis.", "Only its likeliest places were calculated, so a lower one may have been missed. Only the nearest neighbours are listed, so longer bonds may be left out.", "In our tests on nine oxides of Zn, Cd or main-group metals, DD-RSH-CAM's gap was always wider than the measured one, by 0.7 eV on average. So this gap may be too wide, and levels may lie nearer one edge or both than is given.", "The remaining notes are on the crystal's structure and ground state.", "The gap in r²SCAN is typically 20 to 30% too narrow, by our tests."], "values": {"host_band_gap_eV": 8.55, "stable_charges": [1, -1], "transition_levels": [{"charges": "+1/-1", "above_valence_band_eV": 5.84, "below_conduction_band_eV": 2.71}]}, "structure": {"cell": {"a": 6.758, "b": 8.831, "c": 4.727, "beta": 102.09}, "sites": [["Lu", "4g", 0, 0.3076, 0], ["Si", "4i", 0.22, 0, 0.4113], ["O", "2c", 0, 0, 0.5], ["O", "4i", 0.3846, 0, 0.7153], ["O", "8j", 0.2362, 0.1515, 0.2197]], "relaxed_in": "r²SCAN", "starting_structure": "a measured one from the Crystallography Open Database"}, "ground_state": {"method": "r²SCAN", "program": "our DFT code", "energy_above_hull_meV_per_atom": 0, "magnetic_order": "none"}, "notes_on_the_results": {"notes": ["VASP then relaxed the perfect cell and three of the defect's structures in DD-RSH-CAM, on the same lattice. The perfect cell's atoms moved by up to 0.02 Å, which gained 0.19 eV, and the defect's structures were given the same moves beforehand. The valence-band top is the perfect cell's highest level, moved by r²SCAN's step from its k-point to the true top. The gap of 8.55 eV is DD-RSH-CAM's by our DFT code on r²SCAN's structure, less the 0.02 eV by which relaxing narrowed it at the cell's k-point. DD-RSH-CAM's share of exact exchange falls from 100% at short range to 32% at long range, which is the inverse of the crystal's electronic permittivity, and is half way between at 0.3 Å.", "With r²SCAN, VASP also relaxed the states that are stable or nearly so in a larger supercell, of 132 atoms whose images lie 12.6 Å apart, and corrected them likewise. That changed their energies by −0.02 eV at +1, −0.01 eV at 0 and −0.08 eV at −1. DD-RSH-CAM wasn't run in that cell, and its energies at those charges are given the same changes.", "As the Fermi level rises through the gap, the defect's charge goes from +1 to −1. (+1/−1) lies 5.84 eV above the valence-band top and 2.71 eV below the conduction-band bottom. It takes more than one electron at once (negative U), and there the charge 0 lies 1.14 eV higher.", "Counting from the valence-band top, the study from r²SCAN's energies, in HSE06's gap of 6.5 eV, has (+1/−1) at 4.21 eV. That puts (+1/−1) 2.33 eV below HSE06's conduction-band bottom.", "At a charge of +1, it has 1 O at 1.01 Å. At a charge of −1, it has 2 Lu at 2.16 Å and 5 O at 2.47 to 2.51 Å.", "The defect's own relaxation in DD-RSH-CAM gained 0.08 eV at +1, 0.02 eV at 0 and 0.04 eV at −1.", "From H₂ gas at 1000 K and 1 bar, whatever else that would form, H⁺ costs −3.64 eV with the Fermi level at the valence-band top."]}, "run_times": {"this_property": ["Our DFT code, r²SCAN DFPT permittivity and Born charges with their ground state (11 atoms, 75 k-points, further k-points of its own for the field's response): 10 s on 16 vCPUs (AMD EPYC).", "Our DFT code, RPA@r²SCAN dielectric matrix at one q-point with its ground state (11 atoms, 5 k-points, 1,238 empty bands, 150 eV screening cutoff): 14 s on 16 vCPUs (AMD EPYC).", "Our DFT code, DD-RSH-CAM single point (11 atoms, 36 k-points): 29 s on 16 vCPUs (AMD EPYC).", "Our DFT code, DD-RSH-CAM's screened stand-in single point with band energies (11 atoms, 36 k-points, bands at 4 k-points): 48 s on 16 vCPUs (AMD EPYC).", "Our DFT code, r²SCAN single point (11 atoms, 75 k-points): 6 s on 4 vCPUs (Intel Xeon 6975P-C).", "Our DFT code, HSE06 single point with band energies (11 atoms, 36 k-points, bands at 4 k-points): 41 s on 16 vCPUs (AMD EPYC).", "Our DFT code, r²SCAN single point with band energies (11 atoms, 144 k-points, bands at 4 k-points): 12 s on 4 vCPUs (AMD EPYC).", "Our DFT code, r²SCAN DFPT Γ-point phonons, permittivity and Born charges with their ground state (11 atoms, 75 k-points, further k-points of its own for the field's response): 27 s on 16 vCPUs (AMD EPYC).", "pydefect, finite-size charge corrections, 25 runs: 2 to 3 s each on 4 vCPUs, summing to 58 s.", "Its runs, timed or not, include those on the perfect crystal, and the semilocal search for the defect's structures."]}}